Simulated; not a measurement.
{"formula": "ThIrSi3", "space_group": "I4mm", "property": "electron–phonon coupling and superconductivity", "method": {"name": "Harmonic phonons and their coupling to the electrons by linear response in r²SCAN, without spin–orbit coupling, and then the isotropic Eliashberg equations, with an assumed μ* of 0.13, the conventional value (arXiv:cond-mat/9604124), which we take at the phonons' root mean square energy", "program": "dft", "known_error": "In our tests on 39 superconductors it gave 0.3 to 5.5 times the measured transition temperature, and typically 1.3 times, on 20 its λ was typically 1.5 times the value inferred from experiment, and a few metals that hardly superconduct, or don't, got transitions of up to 12 K."}, "notes": ["The mesh of phonons stands for a supercell 12 Å wide. The electrons' smearing of 0.4 eV, with which the phonons were calculated, can hide a weak charge-density wave. For the sums over the Fermi surface, the phonons and their coupling were interpolated onto a much denser mesh.", "Spin–orbit coupling is left out, which may matter with Th and Ir.", "Our own script gets the gap at 0 K, which is Δ and not 2Δ, from the isotropic transition by Mitrović's fit, the coherence length from that gap, and the penetration depth from λ and the plasma energy, as means over directions for a crystal without defects."], "caution": "Some of these results are doubtful; see the notes after them.", "values": {"electron_phonon_coupling_lambda": 0.53, "lambda_by_the_element_that_moves": {"Th": 0.14, "Ir": 0.11, "Si": 0.28}, "three_lowest_branches_share_of_lambda_percent": 27, "most_strongly_coupled_share_of_the_zone_that_gives_half_of_lambda_percent": 33, "superconducting_temperature_K": 1.6, "superconducting_temperature_at_other_mu_star_K": {"0.10": 2.7, "0.16": 0.9}, "superconducting_temperature_anisotropic_K": 1.7, "superconducting_temperature_by_mcmillans_formula_K": 1.9, "superconducting_temperature_by_allen_and_dynes_formula_K": 2.0, "superconducting_gap_meV": 0.25, "gap_spread_percent": 39, "london_penetration_depth_nm": 65, "coherence_length_nm": 290, "sommerfeld_coefficient_with_phonon_enhancement_mJ_per_K2_per_mol_of_formula_units": 6.3, "states_of_both_spins_at_fermi_level_per_eV_per_atom": 0.35, "plasma_energy_eV": 3.8, "root_mean_square_fermi_speed_1e6_m_per_s": 0.52, "coupling_weighted_logarithmic_mean_phonon_energy_meV": 17, "coupling_weighted_root_mean_square_phonon_energy_meV": 24, "lambda_times_mean_square_phonon_energy_meV2": 310, "phonon_energy_below_which_half_of_lambda_lies_meV": 17, "highest_phonon_energy_meV": 55}, "measured": ["Measured: superconducting temperature 1.75 K (tI10)."], "structure": {"cell": {"a": 4.269, "c": 9.719}, "sites": [["Th", "2a", 0, 0, 0], ["Ir", "2a", 0, 0, 0.3429], ["Si", "2a", 0, 0, 0.5875], ["Si", "4b", 0, 0.5, 0.234]], "relaxed_in": "r²SCAN", "starting_structure": "a calculated one from the Materials Project"}, "ground_state": {"method": "r²SCAN", "program": "dft", "energy_above_hull_meV_per_atom": 0, "magnetic_order": "none"}, "notes_on_the_results": {"notes": ["The anisotropic transition temperature is from equations that let the gap vary over the Fermi surface, and follow the density of states away from the Fermi level. At a quarter of that temperature, the middle 90% of the states at the Fermi level have gaps of 0.21 to 0.31 meV, a spread of 39% of their mean.", "With an eighth of the points on the mesh for the Fermi surface, λ comes out within 1%, and the transition within 0.1 K. The full mesh's density of states is within 3% of the converged one. The phonons' own mesh wasn't refined. At q = (0.5, 0, 0.5) in the reciprocal axes of the cell that is given, where a distortion would double the primitive cell, the phonons are merely interpolated, so an instability there could be missed."]}, "run_times": {"this_property": ["r²SCAN single point, 2 runs (5 atoms): 3 s (128 k-points) and 6 s (972 k-points) on 4 vCPUs (AMD EPYC).", "r²SCAN relaxation, 2 runs (5 atoms, 5 steps): 20 s (432 k-points) and 26 s (972 k-points) on 4 vCPUs (Intel Xeon).", "r²SCAN DFPT electron–phonon coupling with its ground state, Boltzmann resistivity and Eliashberg equations (5 atoms, 432 k-points, 16-point q-mesh, 8,192-point fine k- and q-mesh): 22 min on 16 vCPUs (AMD EPYC).", "Together these used 5.9 vCPU-hours."]}}